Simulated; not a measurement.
{"formula": "As2P", "space_group": "C2/m", "property": "infrared spectrum", "method": {"name": "r²SCAN+rVV10, from the harmonic vibrations at Γ and the Born charges, with the response to a field in r²SCAN", "program": "dft", "known_error": "In our tests of r²SCAN on 200 measured infrared and Raman lines of 41 crystals, half of the frequencies were within 1.6% and nine in ten within 7%, soft ones worst, but no intensity was compared with a measurement."}, "notes": ["By symmetry, the optical modes are 6Ag + 3Bg, seen in Raman spectra alone; and 2Au + 4Bu, seen in infrared spectra alone.", "Only a few kinds of bond are examined in naming a mode's motion, so it may also stretch others.", "The lines are at their harmonic, transverse frequencies. Stability away from Γ wasn't calculated. Intensities are areas, averaged over directions and for a mole of the formula as it's written. A relative one has the largest as 100, and is null where symmetry forbids the line. Brackets give the direction of the field that is absorbed. Only the main shares of the kinetic energy are given.", "The remaining notes are on the crystal's structure and ground state.", "The gap in r²SCAN+rVV10 is typically 20 to 30% too narrow, by our tests."], "caution": "The crystal's structure or ground state is in some doubt; see the notes after the results.", "structure": {"cell": {"a": 13.554, "b": 3.495, "c": 7.327, "beta": 117.38}, "sites": [["As", "4i", 0.0669, 0, 0.4279], ["As", "4i", 0.3224, 0, 0.0627], ["P", "4i", 0.3149, 0, 0.3777]], "relaxed_in": "r²SCAN+rVV10", "starting_structure": "a calculated one from the Alexandria database"}, "values": {"infrared_active_lines": 6, "strongest_line_cm-1": 314, "its_intensity_km_per_mol": 11.1, "total_intensity_km_per_mol": 16.8, "highest_polar_longitudinal_frequency_cm-1": 387, "lines": [{"frequency_cm-1": 52, "symmetry": "Bu (⊥ b)", "relative_intensity": 10, "raman_active": false, "kinetic_energy": "As 94%"}, {"frequency_cm-1": 86, "symmetry": "Au (∥ b)", "relative_intensity": 1, "raman_active": false, "kinetic_energy": "As 91%"}, {"frequency_cm-1": 114, "symmetry": "Bg", "relative_intensity": null, "raman_active": true, "kinetic_energy": "As 76%, P 24%"}, {"frequency_cm-1": 121, "symmetry": "Ag", "relative_intensity": null, "raman_active": true, "kinetic_energy": "As 77%, P 23%"}, {"frequency_cm-1": 134, "symmetry": "Bu (⊥ b)", "relative_intensity": 10, "raman_active": false, "kinetic_energy": "As 87%"}, {"frequency_cm-1": 148, "symmetry": "Ag", "relative_intensity": null, "raman_active": true, "kinetic_energy": "As 79%, P 21%"}, {"frequency_cm-1": 235, "symmetry": "Ag", "relative_intensity": null, "raman_active": true, "kinetic_energy": "As 99%", "motion": "stretches As–As"}, {"frequency_cm-1": 237, "symmetry": "Bg", "relative_intensity": null, "raman_active": true, "kinetic_energy": "As 100%", "motion": "stretches As–As"}, {"frequency_cm-1": 271, "symmetry": "Ag", "relative_intensity": null, "raman_active": true, "kinetic_energy": "As 91%", "motion": "stretches As–As"}, {"frequency_cm-1": 314, "symmetry": "Bu (⊥ b)", "relative_intensity": 100, "raman_active": false, "kinetic_energy": "P 71%, As 29%", "motion": "stretches As–P"}, {"frequency_cm-1": 328, "symmetry": "Au (∥ b)", "relative_intensity": 28, "raman_active": false, "kinetic_energy": "P 74%, As 26%", "motion": "stretches As–P"}, {"frequency_cm-1": 334, "symmetry": "Bg", "relative_intensity": null, "raman_active": true, "kinetic_energy": "P 76%, As 24%", "motion": "stretches As–P"}, {"frequency_cm-1": 341, "symmetry": "Ag", "relative_intensity": null, "raman_active": true, "kinetic_energy": "P 71%, As 29%", "motion": "stretches As–P"}, {"frequency_cm-1": 387, "symmetry": "Bu (⊥ b)", "relative_intensity": 2, "raman_active": false, "kinetic_energy": "P 76%, As 24%", "motion": "stretches As–P"}, {"frequency_cm-1": 394, "symmetry": "Ag", "relative_intensity": null, "raman_active": true, "kinetic_energy": "P 76%, As 24%", "motion": "stretches As–P"}]}, "ground_state": {"method": "r²SCAN+rVV10", "program": "dft", "energy_above_hull_meV_per_atom": 68, "magnetic_order": "none"}, "notes_on_the_results": {"notes": ["The Born charges, as means over directions and each element's atoms, are 0.04 for As and −0.08 for P. A line's dipole needn't follow from the mean Born charges, since their principal values run from −0.37 to 0.25 for As and from −0.29 to 0.33 for P.", "The remaining notes are on the crystal's structure and ground state.", "Another structure of this formula, one from Alexandria in space group Cm, lies 26 meV per atom below the crystal."]}, "run_times": {"this_property": ["r²SCAN+rVV10 finite-difference Γ-point phonons with their ground state (6 atoms, 144 k-points): 84 s on 16 vCPUs (Intel Xeon).", "r²SCAN DFPT permittivity and Born charges with their ground state (6 atoms, 144 k-points, 972-point k-mesh for the density and further k-points of its own for the field's response): 62 s on 16 vCPUs (AMD EPYC).", "Together these used 39 vCPU-minutes."]}}